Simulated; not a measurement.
{"material": "amorphous N₅₂Si₄₈ at 2.686 g/cm³", "nominal_atomic_percent": {"N": 52.0, "Si": 48.0}, "how_its_cells_were_made": "Learned potentials (NEPs) cooled 6 melts of about 100 atoms (starting temperature 4100 to 4500 K) at 7.2 to 470 K/ps, at the stated density. Of several coolings of each, the amorphous one of lowest energy was annealed by the learned potential PET-MAD. The amorphous ones were 5 from NEP89 and 1 from the NEP fitted to PBEsol. VASP, in r²SCAN+rVV10 without spin, then relaxed each glass's atoms at 0 K. Springs hindered gas molecules from forming while it was hot. The density is an input. So fast a quench leaves far more dangling bonds than a real film has, and the composition may really crystallise or unmix.", "cell": "Number 4 of 5. One cell's values scatter about the glass's.", "atoms_in_the_cell": {"N": 52, "Si": 48}, "structure": {"method": "A learned potential's quench, last relaxed in r²SCAN+rVV10 by our DFT code.", "cubic_cell_side_angstrom": 10.868, "positions_angstrom": {"N": [[10.0, 2.79, 9.84], [6.78, 1.69, 3.83], [0.01, 4.34, 7.58], [5.85, 0.83, 9.18], [3.76, 5.31, 8.5], [9.1, 8.97, 6.78], [4.05, 8.47, 10.14], [1.09, 6.2, 2.14], [0.36, 5.32, 10.3], [8.44, 9.92, 1.53], [8.76, 8.8, 3.97], [2.42, 3.87, 6.4], [6.65, 9.95, 5.75], [6.83, 3.97, 2.57], [9.2, 3.0, 3.94], [0.44, 1.99, 5.51], [1.62, 7.96, 10.82], [8.69, 5.57, 8.95], [4.2, 8.68, 4.94], [5.93, 1.11, 0.97], [4.01, 6.02, 5.8], [2.08, 3.81, 1.09], [4.91, 3.52, 5.04], [0.26, 4.74, 4.76], [1.8, 7.14, 4.32], [4.2, 10.64, 6.94], [10.4, 0.32, 3.62], [2.68, 4.44, 3.71], [0.15, 8.84, 2.22], [8.83, 5.75, 3.37], [6.96, 8.92, 10.09], [8.71, 0.75, 5.71], [2.37, 10.57, 4.53], [1.73, 1.68, 2.56], [4.43, 2.73, 7.71], [8.76, 4.84, 0.67], [3.33, 6.03, 0.41], [1.98, 3.26, 9.21], [7.39, 7.14, 1.9], [9.51, 7.62, 0.16], [6.25, 4.96, 7.35], [4.28, 2.44, 2.66], [3.03, 8.51, 2.26], [6.32, 1.74, 6.57], [4.45, 3.41, 10.49], [8.77, 0.27, 8.61], [5.3, 7.86, 7.63], [5.9, 6.14, 9.87], [8.8, 5.1, 6.09], [7.1, 3.38, 9.93], [8.46, 2.02, 1.29], [7.26, 7.21, 5.16]], "Si": [[4.79, 6.15, 7.36], [9.79, 1.57, 4.69], [7.16, 5.45, 5.63], [2.31, 0.85, 0.99], [7.82, 5.37, 2.01], [4.52, 0.82, 1.96], [9.68, 9.75, 2.88], [5.67, 3.32, 6.58], [2.37, 8.84, 9.43], [10.35, 7.98, 7.68], [3.69, 9.67, 3.53], [7.98, 8.36, 0.68], [7.96, 8.75, 5.53], [2.49, 10.41, 6.36], [5.63, 3.04, 3.55], [0.08, 8.64, 0.43], [3.52, 4.46, 5.2], [1.66, 5.44, 0.7], [10.23, 1.19, 9.13], [9.37, 10.65, 7.03], [0.77, 3.76, 6.1], [2.78, 2.86, 10.71], [3.1, 3.77, 7.99], [5.78, 2.24, 10.35], [7.04, 4.99, 9.08], [5.14, 9.24, 6.32], [7.03, 0.8, 5.37], [0.83, 10.61, 10.29], [7.33, 10.72, 9.6], [1.46, 7.83, 2.75], [7.64, 0.52, 0.88], [0.61, 0.87, 7.04], [3.05, 7.45, 5.47], [1.36, 5.56, 3.73], [8.62, 3.22, 10.85], [4.38, 5.23, 10.15], [9.69, 5.66, 7.46], [0.37, 3.92, 9.23], [1.76, 8.33, 7.19], [7.92, 2.62, 2.84], [9.6, 5.96, 10.47], [8.04, 7.28, 3.57], [1.2, 0.77, 3.87], [9.43, 4.65, 4.54], [2.7, 3.15, 2.57], [3.22, 7.77, 0.64], [5.1, 1.13, 7.65], [5.59, 7.94, 9.45]]}}, "density": {"method": "It's an input.", "g_per_cm3": 2.69}, "pressure": {"method": "The static pressure at that density, in r²SCAN+rVV10 by our DFT code.", "known_error": "It was within 1.5 GPa of VASP's in 19 films. It depends on the quench, and isn't a prediction of a deposited film's stress.", "gpa": -8.6}, "thermal_conductivity": {"method": "Calculated by the harmonic theory of Allen and Feldman, in r²SCAN+rVV10 without spin, by our plane-wave PAW DFT code. That relaxed the cell's atoms again at its volume, to 0.003 eV/Å, and found its force constants by perturbation theory, at 500 eV and the k-point (¼, ¼, ¼). They were interpolated to 4×4×4 wavevectors, with the long-ranged forces of the Born charges. A mode's diffusivity sums its couplings to the others by the heat flux, and we gave that sum's delta function a Gaussian's standard deviation of 1.7 meV, which is four spacings of the lower half of the modes. The modes have Bose–Einstein statistics, and the structure is frozen at every temperature. Anharmonicity, the long free paths of sound waves, any electrons' heat and a film's interfaces are left out.", "known_error": "It failed its check, and can read far too low. For 17 films of silicon nitride, silicon and carbon at room temperature, it gave a median 0.7 of the measured value, and 0.4 to 1.0 for eight in ten. It told them apart no better than one constant does. Hydrogenated silicon came out at a third of the measured value, and a bulk diamond-like carbon at under a tenth. Three carbon films read 0.8 to 1.5 at room temperature, and 0.4 to 0.9 at 100 K.", "cautions": ["Some of these results are doubtful; see the notes after them."], "at_300_k_w_per_m_k": 1.25, "along_x_y_and_z_at_300_k_w_per_m_k": [1.24, 1.23, 1.27], "by_temperature_w_per_m_k": {"100 K": 0.477, "150 K": 0.762, "200 K": 0.976, "250 K": 1.13, "300 K": 1.25, "400 K": 1.4, "500 K": 1.49, "600 K": 1.54}, "notes_on_the_results": {"cautions": ["In this cell, halving or doubling the Gaussian changes the value at 100 K by 19%."]}}, "dielectric_response": {"method": "Perturbation theory in r²SCAN+rVV10 by our DFT code, on a shifted 2×2×2 mesh, with the ions' part from the harmonic modes at Γ. One soft mode can dominate that part in a cell.", "known_error": "These weren't checked against measurements, and defect levels in a quenched cell's gap can inflate them. In 16 cells the electronic constant was a median 7% above that of a method in VASP, and the static one 11%.", "electronic_dielectric_constant": 5.14, "static_dielectric_constant": 9.49, "mean_born_charges_e": {"N": -2.64, "Si": 2.86}}, "notes_on_the_results": {"remarks": ["One melt gave no relaxation. The relaxation stalled."]}, "run_times": ["r²SCAN+rVV10 relaxation, perturbation theory with a field and Allen–Feldman sums in our DFT code (100 atoms): 568 s on 16 vCPUs (AMD EPYC)."]}